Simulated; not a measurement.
{"formula": "Ca10Ge6F", "space_group": "I-42m", "property": "magnetic ground state among collinear orders", "method": {"name": "r²SCAN", "program": "dft", "known_error": "On metals with no moment on V to Ni or in an f shell in our tests, it told rightly whether a magnet has a net moment or is an antiferromagnet in 4 of 7, gave moments to 7 of 18 that have no magnetic order, and made weak magnets' moments several times too large. Its competing phases and elements may have used any of our builds. Put on one zero, their energies agreed within 0.13 meV per atom in nine of ten, but about one magnetic run in fifty ended in another state."}, "notes": ["The moments are spins alone, and a site's is that within a sphere whose radius is about 0.4 of its atom's shortest bond.", "A label such as Ge1 counts that element's sites, in the structure's order."], "caution": "Some of these results are doubtful; see the notes after them.", "structure": {"cell": {"a": 7.721, "c": 14.531}, "sites": [["Ca", "4d", 0, 0.5, 0.25], ["Ca", "8i", 0.1665, 0.1665, 0.1017], ["Ca", "8i", 0.1791, 0.1791, 0.3896], ["Ge", "4c", 0, 0.5, 0], ["Ge", "8i", 0.1172, 0.1172, 0.7466], ["F", "2a", 0, 0, 0]], "relaxed_in": "r²SCAN", "starting_structure": "a calculated one from the Materials Project"}, "values": {"magnetic_order": "ferromagnetic", "kind_of_order_is_decided_in_this_method": false, "net_moment_μB_per_formula_unit": 0.7, "magnetisation_T": 0.019, "site_moments_μB": {"Ge1": 0.05, "Ge2": 0.03}, "spin_polarisation_at_fermi_level_percent": -39, "list_of_orders": [{"order": "parallel spins", "energy_meV_per_magnetic_atom": 0}, {"order": "no moments", "energy_meV_per_magnetic_atom": 0.6}]}, "ground_state": {"method": "r²SCAN", "program": "dft", "energy_above_hull_meV_per_atom": 3}, "notes_on_the_results": {"notes": ["By their coarse meshes of k-points, the list's energies can be several meV off.", "The polarisation is averaged over about 0.1 eV, and is negative since it favours the minority spin.", "The magnetic order is undecided, since no order with opposed spins was tried. The values are for parallel spins. DFT often gives a metal weak moments that the real one lacks, so this one's may not be real.", "This is the lowest state found from two collinear starts. The list's distances and energies, per Ge, are from rougher runs with fewer k-points, on the structure relaxed from parallel spins. With the full k-points, and relaxed only where that promised a gain, the best other state lies 0.5 meV per Ge higher."]}}